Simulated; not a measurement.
{"formula": "NpIBr3", "space_group": "Pmma", "property": "magnetic ground state among collinear orders", "method": {"name": "r²SCAN+rVV10", "program": "dft", "known_error": "On compounds of Ce, Yb and the actinides in our tests, it told rightly whether a magnet has a net moment or is an antiferromagnet in 29 of 41, and gave moments to 30 of 43 that have no magnetic order."}, "notes": ["The moments are spins alone, and a site's is that within a sphere whose radius is about 0.4 of its atom's shortest bond.", "A label such as Br1 counts that element's sites, in the structure's order.", "A partly filled 5f shell has several states in r²SCAN, and a calculation can end in one that is up to 0.1 eV per atom above the lowest, with another gap and another ranking of the magnetic orders.", "The moments on neptunium are the spins alone, without the orbital moment, which opposes the spin and is usually as large or larger. The real moments on neptunium, and their order, may be quite different, or they may vanish.", "r²SCAN puts the filled 5f levels of neptunium too high and the empty ones too low, so the real gap may be much wider than r²SCAN's, as it was by 1.5 to 2 eV in our tests of three dioxides.", "The ground state leaves out spin–orbit coupling, which may narrow its gap."], "caution": "Some of these results are doubtful; see the notes after them.", "values": {"magnetic_order": "antiferromagnetic", "kind_of_order_is_decided_in_this_method": false, "net_moment_μB_per_formula_unit": 0.0, "site_moments_μB": {"Np": [3.0, -3.0], "I": [0.08, -0.08], "Br1": [0.06, -0.06], "Br2": [0.04, -0.04]}, "list_of_orders_from_another_structure_or_filling": [{"order": "the ground state's order (spins opposed in none of the Np–Np pairs at 4.29 Å, half at 6.30 Å and half at 6.82 Å)", "energy_meV_per_magnetic_atom": -290}, {"order": "spins opposed in all of the Np–Np pairs at 4.29 Å, half at 6.30 Å and half at 6.82 Å", "energy_meV_per_magnetic_atom": -287}, {"order": "spins opposed in none of the Np–Np pairs at 4.29 Å, none at 6.30 Å and all at 6.82 Å", "energy_meV_per_magnetic_atom": -35}, {"order": "spins opposed in all of the Np–Np pairs at 4.29 Å, all at 6.30 Å and all at 6.82 Å", "energy_meV_per_magnetic_atom": -6.2}, {"order": "parallel spins", "energy_meV_per_magnetic_atom": 0}]}, "structure": {"cell": {"a": 9.138, "b": 4.273, "c": 9.435}, "sites": [["Np", "2e", 0.25, 0, 0.2315], ["I", "2e", 0.25, 0, 0.538], ["Br", "2e", 0.25, 0, 0.9501], ["Br", "4j", 0.0438, 0.5, 0.2315]], "relaxed_in": "r²SCAN+rVV10", "starting_structure": "a calculated one from the Alexandria database"}, "ground_state": {"method": "r²SCAN+rVV10", "program": "dft", "energy_above_hull_meV_per_atom": 100}, "notes_on_the_results": {"notes": ["By their coarse meshes of k-points, the list's energies can be several meV off.", "The runs in the list of orders had another structure, spin state or filling of the orbitals than the ground state, so their energies don't measure the coupling of its spins.", "Spins are parallel out to 4.27 Å, and opposed in half of the Np–Np pairs at 6.32 Å and in half at 6.82 Å. The spins form alternating (101) layers, 6.6 Å apart.", "This is the lowest state found from 15 collinear starts. The list's distances and energies, per Np, are from rougher runs with fewer k-points, on the structure relaxed from parallel spins. With the two compared states relaxed and with the full k-points, this state lies 290 meV per Np below parallel spins. The list leaves out further states, from −2.1 up.", "Its bands and formation energy have no values with spin–orbit coupling, since the further runs for that didn't find the crystal's gap again, even without the coupling.", "The sizes of their spin moments in μB with the coupling, and in brackets without it, are: Np 2.87 (3.00).", "Its orders lie further apart than couplings of spins could put them, mostly by their fillings of the 5f orbitals, so the order is in doubt."]}}